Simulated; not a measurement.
{"series": "The Ca–Ga system: Hall coefficients", "what_changes": "the structure, and the share of Ga where the formulas differ", "about": "These values are gathered from the members' own records, and the series may have further members that aren't given here. A pair of members is compared in the methods that have both. The methods disagree on it if two put it in opposite orders, each by more than any stated margin, and it's otherwise too close to tell if one is within that margin. Signs are counted likewise. A percentage is null where the mean size is within the margin. Agreement between methods doesn't show that they're right.", "quantities": [{"quantity": "the mean weak-field Hall coefficient at 295 K, for equal mean free paths, in 1e-10 m³/C", "methods_and_checks": ["Plane-wave PAW DFT, on perfect crystals at zero pressure, some of which may really be disordered, or stable only at another pressure or temperature. The main method is r²SCAN. Every method takes the main one's 0 K lattice. The transport is semiclassical, and the scattering isn't calculated: all states are assumed to have equal paths. The mean is a third of the Hall tensor's trace, and is negative for electrons. Our Hall coefficients missed their lab check, which was fixed beforehand for equal paths. In 15 nonmagnetic compounds at room temperature, two of them silicides and none an aluminide, the main method's differed from the measured ones by a median 59%, with one sign wrong, and 5 of 14 elements' signs were wrong too. For equal times the compounds' differed by 57%, with no sign wrong. With the phonons' own scattering they differed by 39%, with no sign wrong, in the 14 that gave a value. Most of the measurements are of films or were read off figures, and three doubtful ones were left out. Other studies of three of our worst misses, which we looked for only afterwards, differ from those used by up to tenfold and lie nearer to ours, so these figures may overstate our errors up to twofold."], "members": [{"member": "CaGa (Cmcm)", "note": "In HSE06 the program warned of a possible lower state, with a gap or unpaired spins, though true metals can get that warning too. None was searched for. Its lattice has imaginary harmonic phonons at 295 K in r²SCAN, PBEsol and RPBE, of up to 2.4i meV. Whether the real crystal keeps this structure wasn't calculated. In PBEsol the program warned that its phonons hadn't converged with their meshes. In r²SCAN its ρλ differs 3.9-fold between directions, so a polycrystal's Hall coefficient can lie far from this mean.", "r²SCAN": 4.7, "PBEsol": 2.2, "LAK": 4.67, "HSE06": 4.8, "r²SCAN with spin–orbit coupling": 4.7}, {"member": "Ca3Ga5 (Cmcm)", "note": "In HSE06 the program warned of a possible lower state, with a gap or unpaired spins, though true metals can get that warning too. None was searched for. In r²SCAN its ρλ differs 3.7-fold between directions, so a polycrystal's Hall coefficient can lie far from this mean.", "r²SCAN": 4.54, "PBEsol": 5.69, "LAK": 4.62, "HSE06": 4.77, "r²SCAN with spin–orbit coupling": 4.47}, {"member": "CaGa2 (P6/mmm)", "note": "Its lattice has imaginary harmonic phonons at 295 K in r²SCAN, PBEsol and RPBE, of up to 11i meV. Whether the real crystal keeps this structure wasn't calculated. In PBEsol the program warned that its phonons hadn't converged with their meshes. For a field along at least one axis, the Hall coefficient's sign depends on the scattering.", "r²SCAN": 2.91, "PBEsol": 2.77, "LAK": 2.83, "HSE06": 3.04, "r²SCAN with spin–orbit coupling": 2.9}, {"member": "CaGa2 (P6_3/mmc)", "note": "The mean Hall coefficient's sign depends on the scattering: r²SCAN's for equal paths is the opposite of that for equal times, and so may be wrong. In r²SCAN its bands' parts of the mean Hall coefficient for equal paths nearly cancel, so unequal scattering could change even its sign.", "r²SCAN": -6.26, "PBEsol": -8.84, "LAK": -5.08, "HSE06": -5.24, "r²SCAN with spin–orbit coupling": -6.77}, {"member": "CaGa4 (I4/mmm)", "note": "In r²SCAN its ρλ differs 3.1-fold between directions, so a polycrystal's Hall coefficient can lie far from this mean.", "r²SCAN": 5.32, "PBEsol": 1.72, "LAK": 5.16, "HSE06": 5.05, "r²SCAN with spin–orbit coupling": 5.39}], "agreement": {"margin": 0.05, "all methods": {"on_each_member's_sign": {"agree": 5, "disagree": 0}, "on_each_pair's_order": {"agree": 5, "disagree": 5}}, "PBEsol against r²SCAN": {"on_each_member's_sign": {"agree": 5, "disagree": 0}, "on_each_pair's_order": {"agree": 5, "disagree": 5}, "mean_difference": -1.53, "mean_absolute_difference_as_percent_of_the_mean_size": 42.0, "mean_absolute_difference_in_changes_between_members_as_percent_of_their_mean_size": 47.9}, "LAK against r²SCAN": {"on_each_member's_sign": {"agree": 5, "disagree": 0}, "on_each_pair's_order": {"agree": 9, "disagree": 0, "too_close_to_tell": 1}, "mean_difference": 0.198, "mean_absolute_difference_as_percent_of_the_mean_size": 6.4, "mean_absolute_difference_in_changes_between_members_as_percent_of_their_mean_size": 11.4}, "HSE06 against r²SCAN": {"on_each_member's_sign": {"agree": 5, "disagree": 0}, "on_each_pair's_order": {"agree": 9, "disagree": 0, "too_close_to_tell": 1}, "mean_difference": 0.242, "mean_absolute_difference_as_percent_of_the_mean_size": 7.4, "mean_absolute_difference_in_changes_between_members_as_percent_of_their_mean_size": 10.9}, "r²SCAN with spin–orbit coupling against r²SCAN": {"on_each_member's_sign": {"agree": 5, "disagree": 0}, "on_each_pair's_order": {"agree": 10, "disagree": 0}, "mean_difference": -0.104, "mean_absolute_difference_as_percent_of_the_mean_size": 2.8, "mean_absolute_difference_in_changes_between_members_as_percent_of_their_mean_size": 4.9}}}, {"quantity": "the mean weak-field Hall coefficient at 295 K, for equal relaxation times, in 1e-10 m³/C", "methods_and_checks": ["Plane-wave PAW DFT, on perfect crystals at zero pressure, some of which may really be disordered, or stable only at another pressure or temperature. The main method is r²SCAN. Every method takes the main one's 0 K lattice. The transport is semiclassical, and the scattering isn't calculated: all states are assumed to have equal times. The mean is a third of the Hall tensor's trace, and is negative for electrons. Our Hall coefficients missed their lab check, which was fixed beforehand for equal paths. In 15 nonmagnetic compounds at room temperature, two of them silicides and none an aluminide, the main method's differed from the measured ones by a median 59%, with one sign wrong, and 5 of 14 elements' signs were wrong too. For equal times the compounds' differed by 57%, with no sign wrong. With the phonons' own scattering they differed by 39%, with no sign wrong, in the 14 that gave a value. Most of the measurements are of films or were read off figures, and three doubtful ones were left out. Other studies of three of our worst misses, which we looked for only afterwards, differ from those used by up to tenfold and lie nearer to ours, so these figures may overstate our errors up to twofold."], "members": [{"member": "CaGa (Cmcm)", "note": "In HSE06 the program warned of a possible lower state, with a gap or unpaired spins, though true metals can get that warning too. None was searched for. Its lattice has imaginary harmonic phonons at 295 K in r²SCAN, PBEsol and RPBE, of up to 2.4i meV. Whether the real crystal keeps this structure wasn't calculated. In PBEsol the program warned that its phonons hadn't converged with their meshes. In r²SCAN its ρλ differs 3.9-fold between directions, so a polycrystal's Hall coefficient can lie far from this mean.", "r²SCAN": 1.97, "PBEsol": 1.06, "LAK": 1.93, "HSE06": 1.94, "r²SCAN with spin–orbit coupling": 1.96}, {"member": "Ca3Ga5 (Cmcm)", "note": "In HSE06 the program warned of a possible lower state, with a gap or unpaired spins, though true metals can get that warning too. None was searched for. In r²SCAN its ρλ differs 3.7-fold between directions, so a polycrystal's Hall coefficient can lie far from this mean.", "r²SCAN": 4.63, "PBEsol": 6.58, "LAK": 4.64, "HSE06": 4.64, "r²SCAN with spin–orbit coupling": 4.54}, {"member": "CaGa2 (P6/mmm)", "note": "Its lattice has imaginary harmonic phonons at 295 K in r²SCAN, PBEsol and RPBE, of up to 11i meV. Whether the real crystal keeps this structure wasn't calculated. In PBEsol the program warned that its phonons hadn't converged with their meshes. For a field along at least one axis, the Hall coefficient's sign depends on the scattering.", "r²SCAN": 3.61, "PBEsol": 3.72, "LAK": 3.41, "HSE06": 3.27, "r²SCAN with spin–orbit coupling": 3.44}, {"member": "CaGa2 (P6_3/mmc)", "note": "The mean Hall coefficient's sign depends on the scattering: r²SCAN's for equal paths is the opposite of that for equal times, and so may be wrong. In r²SCAN its bands' parts of the mean Hall coefficient for equal paths nearly cancel, so unequal scattering could change even its sign.", "r²SCAN": 46.5, "PBEsol": 18.7, "LAK": 47.0, "HSE06": 42.1, "r²SCAN with spin–orbit coupling": 44.6}, {"member": "CaGa4 (I4/mmm)", "note": "In r²SCAN its ρλ differs 3.1-fold between directions, so a polycrystal's Hall coefficient can lie far from this mean.", "r²SCAN": 2.77, "PBEsol": 1.42, "LAK": 3.08, "HSE06": 2.97, "r²SCAN with spin–orbit coupling": 2.88}], "agreement": {"margin": 0.05, "all methods": {"on_each_member's_sign": {"agree": 5, "disagree": 0}, "on_each_pair's_order": {"agree": 10, "disagree": 0}}, "PBEsol against r²SCAN": {"on_each_member's_sign": {"agree": 5, "disagree": 0}, "on_each_pair's_order": {"agree": 10, "disagree": 0}, "mean_difference": -5.6, "mean_absolute_difference_as_percent_of_the_mean_size": 54.0, "mean_absolute_difference_in_changes_between_members_as_percent_of_their_mean_size": 67.0}, "LAK against r²SCAN": {"on_each_member's_sign": {"agree": 5, "disagree": 0}, "on_each_pair's_order": {"agree": 10, "disagree": 0}, "mean_difference": 0.116, "mean_absolute_difference_as_percent_of_the_mean_size": 1.8, "mean_absolute_difference_in_changes_between_members_as_percent_of_their_mean_size": 1.9}, "HSE06 against r²SCAN": {"on_each_member's_sign": {"agree": 5, "disagree": 0}, "on_each_pair's_order": {"agree": 10, "disagree": 0}, "mean_difference": -0.912, "mean_absolute_difference_as_percent_of_the_mean_size": 8.4, "mean_absolute_difference_in_changes_between_members_as_percent_of_their_mean_size": 10.5}, "r²SCAN with spin–orbit coupling against r²SCAN": {"on_each_member's_sign": {"agree": 5, "disagree": 0}, "on_each_pair's_order": {"agree": 10, "disagree": 0}, "mean_difference": -0.412, "mean_absolute_difference_as_percent_of_the_mean_size": 3.8, "mean_absolute_difference_in_changes_between_members_as_percent_of_their_mean_size": 4.6}}}, {"quantity": "the transverse magnetoresistance at 295 K, in 10 T and for a path of 10 nm, in %", "methods_and_checks": ["Plane-wave PAW DFT, on perfect crystals at zero pressure, some of which may really be disordered, or stable only at another pressure or temperature. The main method is r²SCAN. Every method takes the main one's 0 K lattice. The transport is semiclassical, and the scattering isn't calculated: all states are assumed to have equal paths. It's a mean over three axes at right angles, and has no lab check."], "members": [{"member": "CaGa (Cmcm)", "note": "In HSE06 the program warned of a possible lower state, with a gap or unpaired spins, though true metals can get that warning too. None was searched for. Its lattice has imaginary harmonic phonons at 295 K in r²SCAN, PBEsol and RPBE, of up to 2.4i meV. Whether the real crystal keeps this structure wasn't calculated. In PBEsol the program warned that its phonons hadn't converged with their meshes.", "r²SCAN": 0.74, "PBEsol": 1.0, "LAK": 0.71, "HSE06": 0.79, "r²SCAN with spin–orbit coupling": 1.1}, {"member": "Ca3Ga5 (Cmcm)", "note": "In HSE06 the program warned of a possible lower state, with a gap or unpaired spins, though true metals can get that warning too. None was searched for.", "r²SCAN": 1.8, "PBEsol": 2.3, "LAK": 1.9, "HSE06": 1.8, "r²SCAN with spin–orbit coupling": 2.2}, {"member": "CaGa2 (P6/mmm)", "note": "Its lattice has imaginary harmonic phonons at 295 K in r²SCAN, PBEsol and RPBE, of up to 11i meV. Whether the real crystal keeps this structure wasn't calculated. In PBEsol the program warned that its phonons hadn't converged with their meshes.", "r²SCAN": 0.45, "PBEsol": 0.45, "LAK": 0.43, "HSE06": 0.46, "r²SCAN with spin–orbit coupling": 0.45}, {"member": "CaGa2 (P6_3/mmc)", "r²SCAN": 2.0, "PBEsol": 2.2, "LAK": 1.9, "HSE06": 1.9, "r²SCAN with spin–orbit coupling": 1.8}, {"member": "CaGa4 (I4/mmm)", "r²SCAN": 4.2, "PBEsol": 4.7, "LAK": 3.9, "HSE06": 4.2, "r²SCAN with spin–orbit coupling": 4.2}], "agreement": {"margin": 0.01, "all methods": {"on_each_member's_sign": {"agree": 5, "disagree": 0}, "on_each_pair's_order": {"agree": 9, "disagree": 1}}, "PBEsol against r²SCAN": {"on_each_member's_sign": {"agree": 5, "disagree": 0}, "on_each_pair's_order": {"agree": 9, "disagree": 1}, "mean_difference": 0.292, "mean_absolute_difference_as_percent_of_the_mean_size": 15.9, "mean_absolute_difference_in_changes_between_members_as_percent_of_their_mean_size": 14.8}, "LAK against r²SCAN": {"on_each_member's_sign": {"agree": 5, "disagree": 0}, "on_each_pair's_order": {"agree": 9, "disagree": 0, "too_close_to_tell": 1}, "mean_difference": -0.07, "mean_absolute_difference_as_percent_of_the_mean_size": 6.0, "mean_absolute_difference_in_changes_between_members_as_percent_of_their_mean_size": 10.0}, "HSE06 against r²SCAN": {"on_each_member's_sign": {"agree": 5, "disagree": 0}, "on_each_pair's_order": {"agree": 10, "disagree": 0}, "mean_difference": -0.008, "mean_absolute_difference_as_percent_of_the_mean_size": 1.7, "mean_absolute_difference_in_changes_between_members_as_percent_of_their_mean_size": 3.5}, "r²SCAN with spin–orbit coupling against r²SCAN": {"on_each_member's_sign": {"agree": 5, "disagree": 0}, "on_each_pair's_order": {"agree": 9, "disagree": 1}, "mean_difference": 0.112, "mean_absolute_difference_as_percent_of_the_mean_size": 10.4, "mean_absolute_difference_in_changes_between_members_as_percent_of_their_mean_size": 17.8}}}]}